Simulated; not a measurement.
{"formula": "Ra3CaU2O9", "space_group": "P-3m1", "property": "band gap", "method": {"name": "HSE06, without phonons or spin–orbit coupling", "program": "dft", "known_error": "We have no test on such magnets, and in our tests on four magnetic dioxides of actinides HSE06 missed the measured gap by 0.3 eV on average."}, "notes": ["Spin–orbit coupling, which is left out, splits a partly filled f shell, and may change this gap markedly.", "The remaining notes are on the crystal's structure and ground state.", "Nearly all the compounds of Ra from which the hull is built are copies of like elements' compounds, so a missing competing phase is likelier than usual.", "The ground state's moments on uranium are the spins alone, without the orbital moments that spin–orbit coupling brings. The real moments on uranium, and their order, may be quite different, or they may vanish.", "r²SCAN+U can choose the wrong magnetic order, or give one to a crystal that really has none."], "structure": {"cell": {"a": 6.246, "c": 7.668}, "sites": [["Ra", "1a", 0, 0, 0], ["Ra", "2d", "1/3", "2/3", 0.3471], ["Ca", "1b", 0, 0, 0.5], ["U", "2d", "1/3", "2/3", 0.8317], ["O", "3e", 0.5, 0, 0], ["O", "6i", 0.1744, 0.8256, 0.6758]], "relaxed_in": "r²SCAN+U (U = 1 eV on uranium)", "starting_structure": "a guess, made by putting other elements into another crystal's structure, with its cell estimated from like compounds, by learned potentials and a fit to DFT's volumes"}, "values": {"band_gap_eV": 3.88, "gap_type": "indirect, but nearly direct", "valence_top_at": "K", "conduction_bottom_at": "Γ", "least_direct_gap_eV": 3.9, "least_direct_gap_at": "Γ", "band_gap_with_spin_orbit_eV": null, "sizes_of_the_largest_moments_within_atomic_spheres_μB": {"U": 0.86}}, "ground_state": {"method": "r²SCAN+U", "program": "dft", "energy_above_hull_meV_per_atom": 0, "band_gap_eV": 2.67, "band_gap_with_spin_orbit_eV": 2.32, "magnetic_order": "antiferromagnetic"}, "notes_on_the_results": {"notes": ["HSE06 with spin–orbit coupling isn't set up here for magnets. The change that the coupling makes in r²SCAN+U would leave a gap of 3.52 eV, but what it does to this partly filled shell there needn't hold in HSE06."]}, "run_times": {"this_property": ["HSE06 single point with band energies, 2 runs (15 atoms, 36 k-points, bands at 3 k-points, spin-polarised): 2.8 to 3.4 min each on 32 vCPUs (Intel Xeon).", "PBEsol+U single point, 2 runs (15 atoms, 18 k-points, spin-polarised): 14 to 18 s each on 4 vCPUs (Intel Xeon).", "PBEsol+U search for the lowest filling of the orbitals (15 atoms, 18 k-points, spin-polarised, light settings): 11 s on 4 vCPUs (Intel Xeon).", "Together these used 3.3 vCPU-hours."]}}